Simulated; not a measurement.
{"formula": "IrSi3", "space_group": "P6_3mc", "property": "the elastic constants, and the bulk, shear and Young's moduli, in HSE06+D3", "method": {"name": "small strains in HSE06, starting from the crystal as relaxed in HSE06+D3", "program": "dft", "run_in": "HSE06+D3", "as_run": ["There are no elastic constants in HSE06+D3. A strained cell's energy doesn't fit a stress that is linear in the strain, as happens near an instability. That was in r²SCAN+rVV10 at the hybrid's lattice, where the cells are first relaxed, so none was run in the hybrid."], "in_general": "The crystal is relaxed in HSE06, with D3 dispersion if its ground state is in HSE06+D3 or has layers, chains or molecules, and strained slightly along each independent direction, in its magnetic order. Each cell's atoms are relaxed on a coarse k-mesh, and r²SCAN's change of stress on a fine one corrects for that, except in magnetic, correlated or nearly gapless insulators. The moduli are Hill's means at 0 K. The DFT code relaxes the crystal and each strained cell's atoms, and gives the stresses. Our own scripts combine them and fit the constants."}, "values": {"bulk_modulus_in_HSE06+D3_in_GPa": null, "shear_modulus_in_HSE06+D3_in_GPa": null, "Young's_modulus_in_HSE06+D3_in_GPa": null}, "structure": {"cell": {"a": 4.674, "c": 6.168}, "sites": [["Ir", "2b", "1/3", "2/3", 0], ["Si", "6c", 0.1677, 0.8323, 0.3366]], "relaxed_in": "HSE06+D3", "starting_structure": "a calculated one from the Materials Project"}, "notes_on_the_results": {"notes": ["There are no elastic constants in HSE06+D3. A strained cell's energy doesn't fit a stress that is linear in the strain, as happens near an instability. That was in r²SCAN+rVV10 at the hybrid's lattice, where the cells are first relaxed, so none was run in the hybrid."]}, "run_times": {"this_calculation": ["r²SCAN+rVV10 relaxation in a fixed cell for the elastic constants, 5 runs (8 atoms, 2,475 k-points): from 21 s (5 steps) to 2.8 min (11 steps) on 16 vCPUs (AMD EPYC), summing to 6.3 min."]}}